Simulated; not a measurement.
{"formula": "SrCaSn6", "space_group": "R-3m", "property": "plasma frequency and Fermi velocity", "method": {"name": "r²SCAN", "program": "The DFT code and BoltzTraP2 26.3.1", "known_error": "In our tests on 28 metals, its plasma frequencies missed the measured ones by 13% in the median and were mostly too high, most of all in the magnets Fe and FeSn, at 1.7 and 2.6 times the measured."}, "notes": ["BoltzTraP2 interpolated the bands from 396 irreducible k-points. The sums over the Fermi surface are at 300 K, without spin–orbit coupling. The plasma frequency is Drude's, unscreened. All electrons are taken to have one mean free path λ, which isn't calculated. Correlations that make electrons heavier are left out.", "The remaining notes are on the crystal's structure and ground state.", "r²SCAN puts grey tin, the reference for Sn, about 0.1 eV per atom too far below white tin, the metal (against the real difference in Mehl et al., arXiv:2010.07168). So a metal's formation energy can be about 0.1 eV too high for each Sn atom, as our fit to measured intermetallics also finds, with a wide scatter. That changes its energy above the hull only where elemental Sn is a competing phase."], "structure": {"cell": {"a": 6.802, "c": 34.374}, "sites": [["Sr", "6c", 0, 0, 0.2009], ["Ca", "6c", 0, 0, 0.3617], ["Sn", "18h", 0.1494, 0.8506, 0.954], ["Sn", "18h", 0.1547, 0.8453, 0.5489]], "relaxed_in": "r²SCAN", "starting_structure": "a calculated one, made by putting other elements into a structure from the Materials Project or the Crystallography Open Database and relaxing it with the learned potential PET-OMat"}, "values": {"plasma_frequency_eV": 3.34, "rms_fermi_velocity_1e5_m_per_s": 5.58, "resistivity_times_mean_free_path_1e-16_ohm_m2": 27.5, "lowest_plasma_frequency_eV": 3.2, "highest_plasma_frequency_eV": 3.4, "resistivity_times_mean_free_path_along_best_axis_1e-16_ohm_m2": 26.4, "resistivity_times_mean_free_path_along_worst_axis_1e-16_ohm_m2": 30.1}, "ground_state": {"method": "r²SCAN", "program": "dft", "energy_above_hull_meV_per_atom": 73, "magnetic_order": "none"}, "notes_on_the_results": {"notes": ["The plasma frequency is 3.40 eV in the ab plane and 3.20 along c, with a root mean square of 3.34. On their own k-mesh, these sums have 0.39 states per eV and atom at the Fermi level.", "The resistivity times λ is 26.4 × 10⁻¹⁶ Ω m² in the ab plane and 30.1 along c, with a harmonic mean of 27.5."]}, "run_times": {"this_property": ["r²SCAN single point with band energies, 7 runs (16 atoms, 108 k-points): from 7 s (bands at 28 k-points) to 58 s (bands at 396 k-points) on 16 vCPUs, summing to 2.6 min.", "BoltzTraP2, band interpolation and Boltzmann transport, 4 runs (16 atoms, 6 bands): from 2 s (28 irreducible k-points) to 4 s (396 irreducible k-points) on 4 vCPUs (AMD EPYC), summing to 14 s.", "Together these used 43 vCPU-minutes."]}}